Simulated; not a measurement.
{"film": "amorphous In–Ga–Zn oxide (In:Ga:Zn = 2:3:1)", "defect": "one added H", "method": "Plane-wave PAW DFT in VASP 6.6.1, with the potentials In_d, Ga_d_GW, Zn, O and H, at 450 eV, in a periodic amorphous cell of about 72 metal atoms, made self-consistent at the one k-point (¼, ¼, ¼). Each run begins with a rough one in PBEsol, which in a charged cell gives a BRMIX warning, as it starts from neutral atoms. Every run is a single point at a structure that r²SCAN relaxed in our DFT code, in a cell that a learned potential had quenched. A defect's structure is a minimum from a search about one site. It needn't be the lowest there, nor its charge the stable one. The cell has one defect for about 100 O, and a uniform background cancels any charge. Its O are matched to the perfect film's by the least movement, which also names any vacant site, and a distance from the defect is from the nearest of that site and its H. r²SCAN and LAK are meta-GGAs, and HSE06 is a screened hybrid. A quadrupole coupling, as NMR sees it, is C_Q = eQV_zz/h, where V_zz is the largest principal value in size of the electric field gradient at the nucleus, with the atoms at rest and no spin. η is that tensor's asymmetry, from 0 to 1, and near 1 the sign of C_Q means little. Q is 2.85783 for ²H, −25.58 for ¹⁷O, 772 for ¹¹⁵In, 107 for ⁷¹Ga and 122 for ⁶⁷Zn, in mb (Pyykkö, Mol. Phys. 116, 1328, 2018), the last good to 8%. The cores are frozen, so their polarisation is left out. The atoms described are any H, any hydroxyl's O, the nearest metal to any H on metal and, where electrons are trapped, the nearby metal or pair of metals whose spheres gain most s electrons in r²SCAN. Beside an H, those must also match the metals that hold the electrons in our DFT code. If that leaves no O or no metal, the most changed one is added, which is that within 4 Å whose 1s level the defect moves most, up or down. In, Ga and Zn count as bonded to O within 2.65, 2.35 and 2.5 Å, and to H within 2.45, 2.2 and 2.25, and H to O within 1.3.", "film's_making": "The film is modelled by 8 cubic, periodic and stoichiometric cells of 174 atoms, with no surface and no hydrogen of their own. A learned potential cooled each from a melt, at 10 K/ps from 1,900 to 700 K, at no pressure. r²SCAN relaxed the cells to zero pressure, though a cube keeps a shear stress of about 1 GPa, and aged them: it put a vacancy (neutral, and +2) or a proton at each O, or a hydride beside each metal atom, relaxed, undid that and relaxed again, and kept any form that was over 0.04 eV lower with no O–O or metal–metal bond. A wider search can still find lower ones. A sputtered or ALD film isn't made so, and its structure may differ.", "known_errors": "Against PySCF's r²SCAN with all electrons in 11 small molecules, the gradients at In, Ga and Zn were on average 10 to 12% too small with the usual potentials, and 2 to 4% with semicore ones, which free the next s and p shells. With either they were about 4% too small at O, and 3% too large at H. In four cells of amorphous InGaZnO₄, semicore potentials raised In's by 10%, Ga's by 9% and Zn's by 4%. No value here is corrected for that. In five defects' cells with the usual potentials, a cutoff of 600 eV or four k-points moved an element's in r²SCAN by under 1% on average. No larger cell was tried, and no second code has repeated a film.", "lab_check": "Against seven measured couplings of Zn, Ga and O in crystalline oxides and hydroxides, r²SCAN's median miss was 20%, which misses our bar of 15%, LAK's 20% and HSE06's 18%. r²SCAN's were 20 to 26% too small at three Ga, 43% at the one Zn, and up to 17% too large at three O. With semicore potentials, which we tried afterwards, its median miss was 18%. We found none at In or H, or in a film.", "series": "Quadrupole couplings: added H atoms in amorphous In–Ga–Zn oxide (In:Ga:Zn = 2:3:1)", "cell": {"name": "cell 4, site 97", "atoms_with_no_defect": "In24 Ga36 Zn12 O102", "side_Å": 13.04, "film's_density_g/cm³": 5.81}, "charge": "−1", "hydrogen_is": "H on metal", "atoms_within_4_Å_of_the_defect_or_described_below,_by_their_numbers_in_this_cell,_xyz_in_Å": "H 174: 0.00 0.00 0.00; Ga 37: -0.69 -0.04 1.74; In 2: -1.24 -0.98 -1.14; O 169: -2.10 -0.83 0.82; O 74: 1.05 -0.18 2.33; O 152: 2.70 -0.94 0.05; O 120: -0.36 -0.05 -2.86; O 147: 1.41 2.37 0.93; O 160: -1.23 1.80 1.94; O 133: -2.56 1.16 -1.07; Ga 58: 1.96 -1.63 1.60; O 129: 0.05 -2.72 -1.33; Ga 45: -2.23 2.25 0.40; Ga 43: 0.79 3.06 -0.85; In 14: 3.10 1.20 0.14; O 114: 0.61 -2.92 1.56; O 80: 2.29 2.03 -1.53; In 1: 1.42 0.97 -3.05; O 97: -0.10 2.66 -2.55; O 155: -1.02 3.54 -0.22; O 105: -1.34 -0.50 3.51; Ga 30: -0.28 -3.81 0.15; Zn 66: 0.12 3.36 2.03; In 22: -1.95 1.57 -3.12", "about_this_form": ["This form came from a search for H on metal, which usually isn't the lowest at this charge: in r²SCAN a hydroxyl beside a metal–metal bond is often lower."], "nuclei": [{"nucleus": "²H of atom 174", "is": "an H on metal", "neighbours_(and_how_many_O_each_metal_has)": "Ga at 1.87 Å (4 O), In at 1.95 Å (5 O); nearest O at 2.40 and 2.56 Å", "C_Q_MHz": {"r²SCAN": 0.028, "LAK": 0.029, "HSE06": 0.029}, "η": {"r²SCAN": 1.0, "LAK": 0.97, "HSE06": 0.98}}, {"nucleus": "¹⁷O of atom 169", "is": "the most changed O within 4 Å", "neighbours_(and_how_many_O_each_metal_has)": "Ga at 1.84 Å (4 O), Ga at 1.86 Å (4 O), In at 2.14 Å (5 O)", "from_the_defect_Å": 2.4, "in_the_perfect_film": "Ga at 1.83 Å (4 O), Ga at 1.93 Å (4 O), In at 2.11 Å (5 O)", "moved_from_there_Å": 0.24, "in_the_perfect_film_in_r²SCAN": {"C_Q_MHz": 6.57, "η": 0.23}, "C_Q_MHz": {"r²SCAN": 5.54, "LAK": 5.24, "HSE06": 5.66}, "η": {"r²SCAN": 0.4, "LAK": 0.43, "HSE06": 0.39}}, {"nucleus": "⁷¹Ga of atom 37", "is": "the nearest metal to an H on metal", "neighbours": "O at 1.85, 1.86, 1.93 and 1.94 Å; H at 1.87 Å; nearest metal Zn at 2.86 Å", "from_the_defect_Å": 1.87, "in_the_perfect_film": "O at 1.80, 1.83, 1.84 and 1.91 Å; nearest metal Zn at 2.78 Å", "moved_from_there_Å": 0.25, "in_the_perfect_film_in_r²SCAN": {"C_Q_MHz": -16.6, "η": 0.81}, "C_Q_MHz": {"r²SCAN": -21.6, "LAK": -21.7, "HSE06": -22.6}, "η": {"r²SCAN": 0.68, "LAK": 0.69, "HSE06": 0.65}}], "other_atoms_within_4_Å": {"columns": "the atom (and its neighbours), its distance from the defect in Å, C_Q in MHz in the perfect film in r²SCAN, the same here in r²SCAN, LAK and HSE06, and η here in r²SCAN", "rows": ["In 2 (5 O and 1 H, was 5 O) 1.95 128 212 211 222 0.75", "O 74 (InGa2) 2.56 5.59 4.97 4.72 5.14 0.07", "O 152 (InGa2) 2.86 4.54 4.94 4.60 5.19 0.15", "O 120 (In3Zn) 2.88 -3.88 -3.23 -3.03 -3.40 0.20", "O 147 (In2GaZn) 2.91 5.65 5.90 5.47 6.11 0.22", "O 160 (Ga2Zn2) 2.92 3.45 3.07 3.02 3.14 0.34", "O 133 (In2GaZn) 3.00 -4.68 -4.85 -4.72 -4.99 0.58", "Ga 58 (4 O, was 5 O) 3.01 -9.4 -7.6 -7.6 -7.8 0.82", "O 129 (In2Ga) 3.02 5.36 5.39 5.03 5.65 0.54", "Ga 45 (4 O) 3.19 12.3 13.2 13.4 13.7 0.66", "Ga 43 (5 O) 3.27 -7.1 8.8 8.8 9.0 0.43", "In 14 (5 O) 3.32 -310 308 305 324 0.88", "O 114 (InGa2) 3.37 5.33 5.43 5.03 5.68 0.55", "O 80 (In2Ga) 3.42 2.66 2.79 2.52 2.98 0.35", "In 1 (5 O) 3.50 -53 -67 -67 -71 0.61", "O 97 (In3Ga) 3.68 3.36 -3.41 -3.32 -3.48 0.98", "O 155 (Ga3, was Ga3Zn) 3.69 4.52 4.51 4.27 4.66 0.49", "O 105 (In2GaZn) 3.79 1.89 1.57 1.40 1.77 0.43", "Ga 30 (4 O) 3.83 11.3 9.2 9.2 9.4 0.05", "Zn 66 (4 O, was 5 O) 3.92 -23.2 -23.3 -23.6 -24.2 0.34", "In 22 (7 O, was 6 O) 4.00 -133 -147 -146 -154 0.89"]}, "run_times": ["r²SCAN ground state, with core levels and field gradients, in VASP, 2 runs (174 to 175 atoms): 665 to 690 s each on 16 vCPUs (Intel Xeon).", "LAK ground state, with core levels and field gradients, in VASP (175 atoms): 1,059 s on 16 vCPUs (AMD EPYC).", "HSE06 ground state, with core levels and field gradients, in VASP (175 atoms): 4,582 s on 16 vCPUs (Intel Xeon)."]}